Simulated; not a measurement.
{"formula": "YSc2Al6", "space_group": "P6/mmm", "property": "electric field gradients and quadrupole couplings", "method": {"name": "r²SCAN", "program": "dft", "known_error": "In our tests on 74 crystals, 83 quadrupole couplings of various elements lay typically 10% from the measured ones, and within 25% four times in five, though small ones can be far off."}, "notes": ["The gradients are for atoms at rest. Vzz is the tensor's principal value of largest size. A coupling is the size of eQVzz/h, for the isotope's tabulated quadrupole moment Q (Stone, IAEA, INDC(NDS)-0833, 2021)."], "caution": "Some of these results are doubtful; see the notes after them.", "values": {"sites": {"Y": {"Vzz_1e21_V_per_m2": -6.25, "asymmetry": 0.0}, "Sc": {"Vzz_1e21_V_per_m2": -2.88, "asymmetry": 0.0, "isotope": "45Sc", "quadrupole_coupling_size_MHz": 15.3, "highest_NQR_line_MHz": 3.28}, "Al": {"Vzz_1e21_V_per_m2": 1.95, "asymmetry": 0.46, "Vzz_axis": "along c", "isotope": "27Al", "quadrupole_coupling_size_MHz": 6.92, "highest_NQR_line_MHz": 2.0}}}, "structure": {"cell": {"a": 7.786, "c": 3.279}, "sites": [["Y", "1a", 0, 0, 0], ["Sc", "2c", "1/3", "2/3", 0], ["Al", "6k", 0.3366, 0, 0.5]], "relaxed_in": "r²SCAN", "starting_structure": "a calculated one from the Alexandria database"}, "ground_state": {"method": "r²SCAN", "program": "dft", "energy_above_hull_meV_per_atom": 57, "magnetic_order": "none"}, "notes_on_the_results": {"notes": ["By Löwdin's projections, Al's p orbital along the axis of Vzz holds 0.76 electrons, and the two across it 0.80 each on average. These counts move charge from anions to cations, so they compare only between sites with like neighbours, and to about 0.03 electron. In our tests an imbalance of under 0.2 electron followed the gradient poorly.", "At Y and Sc, a coarser mesh of k-points may change the gradient by up to a quarter, or by 0.04 × 10²¹ V/m² where it is small."]}, "run_times": {"this_property": ["r²SCAN single point with electric field gradients (9 atoms, 3,025 k-points): 9 s on 16 vCPUs (AMD EPYC).", "r²SCAN single point with electric field gradients (9 atoms, 1,216 k-points): 11 s on 4 vCPUs (AMD EPYC).", "r²SCAN single point (9 atoms, 735 k-points): 9 s on 4 vCPUs (AMD EPYC).", "Together these used 3.7 vCPU-minutes."]}}